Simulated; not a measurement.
{"formula": "NaCu(SO4)F", "space_group": "C2/c", "property": "relaxed structure and formation energy", "method": {"name": "r²SCAN", "program": "dft", "known_error": "On oxides and halides in our tests, it missed measured formation enthalpies by 0.07 eV per atom and volumes by 1% on average. Its competing phases and elements may have used any of our builds. Put on one zero, their energies agreed within 0.13 meV per atom in nine of ten, but about one magnetic run in fifty ended in another state."}, "notes": ["A learned potential took the relaxation's first steps, and DFT finished it. No distortion of lower symmetry was looked for, except any that an order of spins or orbitals brings, so the crystal may be unstable against one.", "The hull is built from a list of measured and predicted phases of these elements, in the same method. Most of those were relaxed by a learned potential and then loosely by DFT, which in a few left the potential's cell as it was.", "In our tests the cohesive energies of 22 transition metals missed by 0.4 eV per atom on average, and a compound carries its elements' errors in proportion.", "A label such as O1 counts that element's sites, in the structure's order.", "Our list of phases has no other structure of this formula, so none was compared.", "r²SCAN can choose the wrong magnetic order, or give one to a crystal that really has none."], "caution": "Some of these results are doubtful; see the notes after them.", "structure": {"cell": {"a": 6.784, "b": 8.517, "c": 6.839, "beta": 109.41}, "sites": [["Na", "4e", 0, 0.3508, 0.25], ["Cu", "4a", 0, 0, 0], ["S", "4e", 0, 0.6985, 0.25], ["O", "8f", 0.1148, 0.1982, 0.6453], ["O", "8f", 0.1488, 0.4006, 0.9059], ["F", "4e", 0, 0.0926, 0.25]], "relaxed_in": "r²SCAN", "before_relaxation": {"source": "a calculated one from the Materials Project", "space_group": "C2/c", "cell": {"a": 7.194, "b": 8.572, "c": 6.955, "beta": 109.5}, "sites": [["Na", "4e", 0, 0.3497, 0.25], ["Cu", "4a", 0, 0, 0], ["S", "4e", 0, 0.6965, 0.25], ["O", "8f", 0.1021, 0.2006, 0.6386], ["O", "8f", 0.1479, 0.4022, 0.8975], ["F", "4e", 0, 0.0932, 0.25]]}}, "values": {"formation_energy_eV_per_atom": -1.688, "energy_above_hull_meV_per_atom": 0, "cohesive_energy_eV_per_atom": 4.21, "band_gap_eV": 1.65, "gap_is_direct": false, "least_direct_gap_eV": 1.68, "density_g_per_cm3": 3.59, "volume_Å3_per_atom": 11.65, "magnetic_order": "antiferromagnetic", "kind_of_order_is_decided_in_this_method": true, "net_moment_μB_per_formula_unit": 0.0, "dimensions_of_bonding": 3, "is_polar": false, "nearest_neighbours_Å": {"S–O": 1.47, "Cu–F": 1.88, "Na–F": 2.2}, "neighbours": {"Na": "1 F at 2.20 Å and 8 O (4 at 2.43 to 2.50 and 4 at 2.86 to 2.88 Å)", "Cu": "2 F at 1.88 Å and 4 O (2 at 1.98 and 2 at 2.41 Å) [CuF₂O₄ octahedron, uneven bonds, angles 85 to 95°]", "S": "4 O (2 at 1.47 and 2 at 1.50 Å)", "O1": "1 S at 1.50 Å, 1 Cu at 1.98 Å (S–O–Cu 124°) and 2 Na at 2.50 and 2.86 Å", "O2": "1 S at 1.47 Å, 1 Cu at 2.41 Å and 2 Na at 2.43 and 2.88 Å", "F": "2 Cu at 1.88 Å (130° apart) and 1 Na at 2.20 Å"}, "shortest_distances_of_other_pairs_Å": {"Na–S": 2.96, "Cu–Cu": 3.42, "Na–Cu": 3.44}, "lowest_mixture_of_other_formulas": [{"formula": "Na2Cu(SO4)2", "space_group": "P-1", "share_of_atoms": 0.812, "formation_energy_eV_per_atom": -1.644, "structure_is_by_analogy": true}, {"formula": "CuF2", "space_group": "P2_1/c", "share_of_atoms": 0.188, "formation_energy_eV_per_atom": -1.833, "structure_is_from": "the Materials Project"}], "energy_above_that_mixture_meV_per_atom": -8}, "notes_on_the_results": {"notes": ["Through its 8 O and 1 F, Na shares edges with 4 Na, 4 Cu and 3 S, and corners with 2 Cu and 2 S. Through its 4 O and 2 F, Cu shares edges with 4 Na, and corners with 2 Na, 2 Cu (Cu–F–Cu 130°) and 4 S. Through its 4 O, S shares edges with 3 Na, and corners with 2 Na and 4 Cu.", "The formation energy is relative to bcc Na, fcc Cu, orthorhombic S₈, O₂ molecules and F₂ molecules.", "The relaxed crystal is itself among the listed phases, one from the Materials Project, and the Materials Project or the COD lists a sample in its space group.", "The band gap is indirect, from a point near k = (0.67, 0, −0.67) to the zone-boundary point k = (0.5, 0.5, −0.5). The least direct gap lies at a point near k = (0.61, 0.38, −0.44). Here k is in the reciprocal axes of the conventional cell.", "Without a U, the gap in r²SCAN of a compound with moments on an open d shell can be several times too narrow."]}, "run_times": {"relaxation_and_ground_state": ["r²SCAN single point, 5 runs (16 atoms): from 9 s (60 k-points, light settings) to 15 s (60 k-points, spin-polarised, light settings) on 4 vCPUs (AMD EPYC), summing to 61 s.", "r²SCAN single point, 10 runs (spin-polarised): from 7 s (16 atoms, 60 k-points, light settings) to 23 s (16 atoms, 245 k-points) on 16 vCPUs (AMD EPYC), summing to 2.1 min.", "r²SCAN relaxation, 2 runs (16 atoms, 60 k-points, spin-polarised): 13 s (7 steps) and 16 s (6 steps) on 16 vCPUs (AMD EPYC).", "r²SCAN single point with band energies, 2 runs (16 atoms, 245 k-points, spin-polarised): 22 s (bands at 85 k-points) and 39 s (bands at 186 k-points) on 16 vCPUs (AMD EPYC).", "Together these used 62 vCPU-minutes."]}}